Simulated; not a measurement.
{"formula": "AgS2O6Cl2", "space_group": "P-1", "property": "band gap", "method": {"name": "HSE06, without phonons or spin–orbit coupling", "program": "dft", "known_error": "We have no test on such magnets, and in our tests on 44 magnetic insulators of 3d metals HSE06 missed the measured gap by 0.7 eV on average."}, "notes": ["Whether the gap is direct is judged in the zone of the magnetic cell, which is twice as large as the crystal's primitive cell and folds its bands.", "The remaining notes are on the crystal's structure and ground state.", "r²SCAN+rVV10 can choose the wrong magnetic order, or give one to a crystal that really has none."], "values": {"band_gap_eV": 2.12, "gap_type": "indirect", "least_direct_gap_eV": 2.18, "sizes_of_the_largest_moments_within_atomic_spheres_μB": {"Ag": 0.58}}, "structure": {"cell": {"a": 4.864, "b": 5.03, "c": 9.782, "alpha": 86.13, "beta": 88.81, "gamma": 61.24}, "sites": [["Ag", "1a", 0, 0, 0], ["S", "2i", 0.3501, 0.3209, 0.8209], ["Cl", "2i", 0.3441, 0.2947, 0.615], ["O", "2i", 0.0566, 0.3287, 0.8662], ["O", "2i", 0.3616, 0.595, 0.8427], ["O", "2i", 0.3729, 0.9628, 0.1321]], "relaxed_in": "r²SCAN+rVV10", "starting_structure": "a calculated one from the Alexandria database"}, "ground_state": {"method": "r²SCAN+rVV10", "program": "dft", "energy_above_hull_meV_per_atom": 38, "band_gap_eV": 0.8, "magnetic_order": "antiferromagnetic"}, "notes_on_the_results": {"notes": ["The remaining notes are on the crystal's structure and ground state.", "The crystal's relaxation began in space group P-3 with 11 atoms in the primitive cell, and didn't keep that symmetry."]}, "run_times": {"this_property": ["HSE06 single point with band energies (22 atoms, 24 k-points, bands at 5 k-points, spin-polarised): 1.7 min on 16 vCPUs (Intel Xeon)."]}}